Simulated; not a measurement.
{"formula": "MgP4O11", "space_group": "Cmce", "property": "orbital make-up of the electronic states", "method": {"name": "r²SCAN, with Löwdin's projections of the states", "program": "our DFT code", "known_error": "In our tests on 61 crystals, our DFT code and VASP agreed within 0.05 eV on a centre and 1 point on a share nine times in ten, but another choice of orbitals often changes a share by 10 to 60% of itself, and typically moves a centre by 0.1 eV, or by 0.3 for an early metal's d and 0.7 for a metal's p."}, "notes": ["Our DFT code projects the states on free atoms' orbitals, made orthogonal by Löwdin's method, and our own script averages over energy, so counts and shares are approximate.", "A shell's centre is the mean energy of the middle 80% of its filled states, over all its element's atoms, and its marks are the means around their 10% and 90% points. Its count includes its share of the bonds, so a formally empty shell has one too.", "Energies are from the valence-band top, and states are counted down to −12 eV. A shell may have gaps between its marks, so its centre is a mean and needn't be a level. Weight in a distant band can pull a mark far out, and the centre too.", "The shares of the highest filled and the lowest empty state are means over any states that are degenerate with them. Those within 0.3 eV can differ, since a flatter band nearby can outweigh that state.", "The remaining notes are on the crystal's structure and ground state.", "The gap in r²SCAN is typically 20 to 30% too narrow, by our tests."], "caution": "Some of these results are doubtful; see the notes after them.", "values": {"filled_shells": {"P 3p": {"electrons_per_atom": 1.1, "centre_eV": -5.98, "lower_mark_eV": -10.2, "upper_mark_eV": -1.6}, "O 2p": {"electrons_per_atom": 5.0, "centre_eV": -3.12, "lower_mark_eV": -7.7, "upper_mark_eV": -0.6}}, "shares_within_0.3_eV_of_the_valence_band_top_percent": {"O 2p": 96, "P 3p": 1, "the rest": 2}, "shares_within_0.3_eV_of_the_conduction_band_bottom_percent": {"O 2p": 7, "P 3p": 2, "the rest": 91}, "shares_of_the_highest_filled_state_percent": {"O 2p": 96, "P 3p": 2, "the rest": 2}, "shares_of_the_lowest_empty_state_percent": {"O 2p": 6, "P 3p": 1, "the rest": 94}}, "structure": {"cell": {"a": 12.464, "b": 11.141, "c": 12.341}, "sites": [["Mg", "8f", 0, 0.2355, 0.031], ["P", "8d", 0.1675, 0, 0], ["P", "8f", 0, 0.1047, 0.2865], ["P", "16g", 0.1756, 0.0674, 0.6589], ["O", "8e", 0.25, 0.3739, 0.25], ["O", "8f", 0, 0.1548, 0.3967], ["O", "8f", 0, 0.178, 0.1882], ["O", "16g", 0.0992, 0.0114, 0.2714], ["O", "16g", 0.1129, 0.1146, 0.9782], ["O", "16g", 0.1257, 0.1564, 0.589], ["O", "16g", 0.2482, 0.0261, 0.4012]], "relaxed_in": "r²SCAN", "starting_structure": "a calculated one from the Open Quantum Materials Database"}, "ground_state": {"method": "r²SCAN", "program": "our DFT code", "energy_above_hull_meV_per_atom": 0, "magnetic_order": "none"}, "notes_on_the_results": {"notes": ["What a shell has below the lowest energy that is counted, as in the 2s bands of N, O and F, is left out, so its count can be short. That limit may run through a band here, so the marks and centres of P 3p may depend on it.", "The rest of the states lies in shells that aren't named, such as most elements' outer s, or in no orbital, as between the atoms. At the conduction-band bottom it is so large that the named shells are a poor description. Most metals' empty p shells aren't projected on, so their neighbours' counts and shares take in part of that weight."]}, "run_times": {"this_property": ["Our DFT code, r²SCAN single point with density of states (64 atoms, 3×3×3 k-mesh, 245-point k-mesh for the density of states): 3.4 min on 16 vCPUs (Intel Xeon)."]}}